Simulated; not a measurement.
{"material": "amorphous SiO₂/largely crystalline HfO₂ with an oxide layer of 75% Zr and 25% Sn", "family": "dipole layers between amorphous silica and largely crystalline hafnia", "design": {"dopant": "Zr", "codopant": "Sn", "share": 25}, "added_cations_1e14_per_cm2": {"Sn": 1.81, "Zr": 5.44}, "method": "Learned potentials made this structure. NEP89 quenched the two films, and PET-MAD relaxed them, and then, with every mass set to 25 u, melted the middle of the stack at 5000 K, held it at 3200 K for 4.5 ps, cooled it to 1400 K in 9 ps and then to 100 K, and relaxed it. r²SCAN at 500 eV (PAW, Γ point, dipole correction) then relaxed it for up to 12 steps, towards 0.12 eV/Å. Atoms tagged 0 stayed where the potentials put them, and those tagged 2 moved as one body. The undoped stacks' and crystalline oxides' values were calculated beforehand in the DFT code, with the same PAW files. A threshold shift is the vacuum step of a blank, which is the same stack with a layer of HfO₂, less this stack's.", "check_against_measurements": "This method missed its check: for six elements, differences between mean shifts were 0.32 V off, where 0.25 was allowed and predicting no change gives 0.44. That supports a large change's direction, and not its size. The other quantities are unchecked. No measured shift was compared for Sn. No measured shift was compared for Zr.", "limits": "There is no silicon channel, gate metal or fixed charge, and the layer was put at the interface by hand. The potentials have no explicit long-range electrostatics. PET-MAD's energies favour large dipoles more than r²SCAN's do, so it probably exaggerates differences between layers. The slab's free faces can set its gap. The melt's height is fixed by an assumed volume for each oxide, which the added thickness mostly repeats.", "note": "This is one small glass. Its step scatters from glass to glass by 0.6 to 1.2 V, depending on the layer, so only the mean of many is a prediction. A state's shares are as the DFT code divides it among the atoms, and another division would give other shares.", "zero_of_the_shifts": "The blank only adds HfO₂ to HfO₂, which should shift nothing, yet its vacuum step lies 0.26 ± 0.05 V from that of the stack with no layer, for an unknown cause. So the zero of these shifts is unsure by about that much, and those from the blank were mostly more negative than the measured ones. This layer's mean shift is negative from the blank and positive from the stack with no layer, so the calculation doesn't show which way it moves a threshold.", "threshold_shift_of_all_cells_V": {"mean": -0.15, "standard_error": 0.069, "cells": 124, "mean_from_the_stack_with_no_layer": 0.107}, "r2SCAN": {"vacuum_step_hafnia_less_silica_eV": -1.179, "slab_gap_eV": 2.834, "highest_filled_state_shares": {"O": 0.95, "Si": 0.0, "Hf": 0.04, "Zr": 0.0, "Sn": 0.0}, "lowest_empty_state_shares": {"O": 0.52, "Si": 0.01, "Hf": 0.02, "Zr": 0.06, "Sn": 0.39}, "threshold_shift_V": 0.124, "largest_force_left_eV_per_angstrom": 0.484, "dopants": {"Sn": {"effective_coordination_number": 3.91, "oxygen_bond_angstrom": 1.963, "share_of_its_oxygens_on_Si": 0.38, "share_of_its_oxygens_on_Hf": 0.38}, "Zr": {"effective_coordination_number": 5.38, "oxygen_bond_angstrom": 2.068, "share_of_its_oxygens_on_Si": 0.19, "share_of_its_oxygens_on_Hf": 0.65}}, "Si_O_Si_bridges": 43, "oxygens_on_one_Si": 10, "O_O_bonds": 0}, "structure_from_the_learned_potentials": {"cell_angstrom": [10.5, 10.5, 29.0], "elements": "O Si O O O Si Si Si Si O O Si O O Si O O Si O O O Si O O O O O Si Si Si O O O O O Si O Si O Si O O O Si Si O O O Si Si O O Si O Si O O O O O O Si O O Si O O O O O O Si Hf O O Hf O Hf O Hf O O Hf O Hf O O O O O Hf Hf Hf O O Hf O O O Hf O Hf O Hf O O O O Hf Hf Hf Hf O Hf O O O Hf O O O O O Hf O Hf O O O O Hf O O O O Hf O O O O O Hf O O O O Zr O O Zr Zr O O Zr O O O Sn O Zr O Sn Zr O O O O O", "tags": "000101101000011110101101111000110100010111000001100111101000011001010111222211211122221111112221221122221111221112222112212122111112211121222211111111111111111111111111", "positions_angstrom": [[9.705, 2.914, 5.166], [5.353, 4.503, 6.576], [2.316, 9.972, 5.69], [6.086, 3.928, 10.52], [0.91, 6.389, 7.506], [9.094, 7.121, 14.459], [6.697, 0.935, 12.616], [0.956, 6.766, 5.907], [2.445, 7.225, 11.438], [6.154, 0.969, 7.772], [7.594, 1.298, 5.604], [10.492, 2.656, 8.316], [0.578, 3.699, 7.22], [7.993, 8.708, 10.055], [4.995, 2.776, 10.845], [1.624, 7.198, 10.007], [2.107, 10.086, 10.039], [9.18, 1.547, 5.942], [4.871, 10.03, 10.009], [6.654, 5.392, 6.197], [1.119, 4.087, 11.587], [3.484, 9.879, 10.87], [1.204, 1.643, 8.694], [1.618, 7.456, 12.788], [4.136, 8.797, 18.137], [7.472, 0.396, 11.281], [9.048, 4.097, 11.988], [7.882, 5.614, 7.202], [3.874, 9.891, 6.227], [2.011, 6.292, 8.692], [9.489, 6.53, 12.99], [6.274, 6.457, 9.67], [5.508, 2.968, 6.059], [3.169, 5.791, 11.551], [10.183, 0.298, 5.592], [0.75, 9.684, 6.156], [4.953, 0.424, 5.524], [7.734, 7.208, 9.526], [9.308, 1.839, 7.541], [2.514, 4.467, 10.899], [9.924, 10.481, 9.912], [3.56, 3.323, 11.282], [0.666, 5.363, 5.084], [6.073, 1.426, 6.206], [3.725, 6.947, 6.389], [9.153, 5.271, 6.358], [5.13, 4.514, 8.197], [2.254, 4.791, 9.308], [10.261, 3.232, 11.372], [10.303, 4.247, 5.899], [4.221, 5.457, 5.932], [9.972, 3.164, 9.76], [0.871, 0.09, 9.138], [8.642, 6.267, 10.519], [6.291, 4.871, 9.26], [3.804, 10.355, 7.791], [10.37, 1.86, 12.222], [2.442, 7.147, 5.453], [4.506, 8.368, 6.152], [0.769, 9.697, 7.789], [0.193, 8.203, 5.69], [8.552, 5.633, 12.021], [5.713, 10.442, 13.564], [7.91, 7.113, 7.853], [4.909, 0.551, 8.741], [3.579, 8.367, 11.402], [7.689, 4.542, 8.424], [4.639, 1.946, 9.511], [3.37, 6.848, 7.986], [3.384, 0.437, 12.089], [7.07, 5.552, 12.718], [8.746, 9.908, 10.895], [0.898, 6.558, 23.478], [0.889, 2.556, 21.91], [0.897, 5.081, 22.094], [4.395, 1.304, 23.49], [9.599, 6.461, 20.074], [2.63, 10.209, 18.697], [2.647, 5.407, 23.91], [0.909, 2.355, 19.779], [2.407, 4.089, 16.587], [8.723, 1.385, 17.921], [6.145, 3.967, 22.384], [6.147, 0.156, 23.916], [0.894, 1.301, 23.49], [7.893, 10.334, 22.096], [4.501, 3.701, 18.394], [2.504, 3.747, 20.065], [2.64, 1.193, 20.079], [0.918, 8.975, 18.327], [8.021, 2.309, 19.718], [4.504, 2.235, 19.725], [7.896, 6.557, 23.48], [4.392, 7.805, 21.902], [0.895, 10.336, 22.088], [1.668, 8.125, 14.599], [2.644, 2.598, 23.864], [7.891, 2.557, 21.904], [2.952, 1.581, 15.306], [9.743, 10.214, 18.578], [6.148, 7.847, 23.858], [7.895, 1.306, 23.488], [4.396, 10.332, 22.101], [2.645, 3.965, 22.388], [9.635, 3.735, 20.254], [6.344, 1.179, 19.542], [3.64, 8.964, 14.9], [7.97, 9.244, 18.35], [6.145, 9.219, 22.386], [9.644, 9.222, 22.374], [5.978, 10.1, 18.108], [2.663, 4.956, 18.346], [6.623, 0.726, 16.488], [4.396, 6.552, 23.485], [2.639, 7.85, 23.855], [9.638, 2.601, 23.866], [7.891, 7.807, 21.895], [0.891, 7.496, 19.772], [2.676, 6.458, 19.924], [9.646, 5.412, 23.908], [4.395, 5.081, 22.095], [6.225, 3.64, 20.271], [9.646, 7.852, 23.845], [4.379, 7.549, 19.806], [4.392, 2.553, 21.905], [2.644, 9.218, 22.38], [4.455, 6.21, 18.07], [8.992, 10.427, 15.488], [7.772, 8.049, 14.291], [6.044, 8.95, 20.07], [7.86, 7.686, 19.748], [9.647, 0.157, 23.906], [6.146, 5.406, 23.908], [7.856, 6.253, 18.262], [2.676, 8.961, 20.284], [9.57, 5.041, 18.634], [2.641, 0.155, 23.909], [6.098, 6.401, 20.084], [7.895, 5.084, 22.093], [0.898, 7.806, 21.892], [6.142, 2.598, 23.859], [9.644, 3.969, 22.389], [7.872, 3.742, 18.25], [1.135, 0.998, 17.969], [9.773, 1.094, 20.088], [7.089, 3.426, 15.438], [4.393, 7.461, 16.288], [4.272, 0.819, 18.199], [0.83, 6.028, 18.285], [10.074, 0.521, 13.68], [8.242, 1.941, 16.019], [9.435, 9.646, 12.344], [5.681, 2.074, 12.133], [7.102, 9.739, 15.038], [0.468, 3.464, 18.128], [9.651, 8.941, 20.23], [1.378, 10.157, 14.131], [3.502, 0.233, 14.016], [7.836, 1.203, 13.765], [6.179, 4.954, 18.676], [10.302, 7.916, 15.135], [6.951, 5.178, 14.64], [1.458, 2.422, 16.351], [2.503, 6.989, 16.008], [8.651, 5.859, 15.4], [10.248, 2.228, 15.285], [6.035, 8.767, 16.463], [5.403, 6.048, 15.399]]}, "structure_after_r2SCAN": {"cell_angstrom": [10.5, 10.5, 29.0], "elements": "O Si O O O Si Si Si Si O O Si O O Si O O Si O O O Si O O O O O Si Si Si O O O O O Si O Si O Si O O O Si Si O O O Si Si O O Si O Si O O O O O O Si O O Si O O O O O O Si Hf O O Hf O Hf O Hf O O Hf O Hf O O O O O Hf Hf Hf O O Hf O O O Hf O Hf O Hf O O O O Hf Hf Hf Hf O Hf O O O Hf O O O O O Hf O Hf O O O O Hf O O O O Hf O O O O O Hf O O O O Zr O O Zr Zr O O Zr O O O Sn O Zr O Sn Zr O O O O O", "tags": "000101101000011110101101111000110100010111000001100111101000011001010111222211211122221111112221221122221111221112222112212122111112211121222211111111111111111111111111", "positions_angstrom": [[9.705, 2.914, 5.166], [5.353, 4.503, 6.576], [2.316, 9.972, 5.69], [6.061, 3.889, 10.504], [0.91, 6.389, 7.506], [9.157, 7.005, 14.496], [6.688, 0.856, 12.351], [0.956, 6.766, 5.907], [2.408, 7.263, 11.42], [6.154, 0.969, 7.772], [7.594, 1.298, 5.604], [10.492, 2.656, 8.316], [0.578, 3.699, 7.22], [7.936, 8.73, 9.986], [4.938, 2.768, 10.811], [1.613, 7.213, 9.988], [2.139, 10.048, 9.982], [9.18, 1.547, 5.942], [4.922, 10.012, 9.991], [6.654, 5.392, 6.197], [1.085, 4.149, 11.598], [3.514, 9.865, 10.808], [1.204, 1.643, 8.694], [1.519, 7.554, 12.717], [3.892, 9.349, 17.508], [7.506, 0.546, 10.974], [9.01, 4.149, 11.93], [7.882, 5.614, 7.202], [3.874, 9.891, 6.227], [2.011, 6.292, 8.692], [9.535, 6.499, 12.998], [6.318, 6.424, 9.709], [5.508, 2.968, 6.059], [3.121, 5.831, 11.605], [10.183, 0.298, 5.592], [0.75, 9.684, 6.156], [4.953, 0.424, 5.524], [7.746, 7.214, 9.502], [9.308, 1.839, 7.541], [2.496, 4.507, 10.924], [9.971, 10.429, 9.894], [3.535, 3.358, 11.293], [0.666, 5.363, 5.084], [6.073, 1.426, 6.206], [3.725, 6.947, 6.389], [9.153, 5.271, 6.358], [5.13, 4.514, 8.197], [2.26, 4.808, 9.33], [10.229, 3.32, 11.285], [10.303, 4.247, 5.899], [4.221, 5.457, 5.932], [9.965, 3.292, 9.686], [0.896, 0.084, 9.121], [8.771, 6.348, 10.451], [6.294, 4.85, 9.262], [3.804, 10.355, 7.791], [10.361, 1.863, 11.951], [2.442, 7.147, 5.453], [4.506, 8.368, 6.152], [0.769, 9.697, 7.789], [0.193, 8.203, 5.69], [8.588, 5.709, 11.936], [5.928, 10.156, 13.17], [7.91, 7.113, 7.853], [4.909, 0.551, 8.741], [3.566, 8.381, 11.403], [7.689, 4.542, 8.424], [4.549, 1.938, 9.483], [3.37, 6.848, 7.986], [3.372, 0.518, 11.932], [7.071, 5.786, 12.515], [8.706, 9.93, 10.78], [0.619, 7.13, 22.8], [0.611, 3.128, 21.232], [0.619, 5.653, 21.417], [4.117, 1.876, 22.813], [9.288, 6.987, 19.324], [2.36, 10.764, 18.064], [2.368, 5.98, 23.233], [0.596, 2.94, 19.1], [2.05, 4.568, 15.923], [8.321, 1.854, 17.32], [5.866, 4.54, 21.706], [5.869, 0.728, 23.239], [0.615, 1.873, 22.812], [7.615, 10.907, 21.418], [4.213, 4.277, 17.669], [2.211, 4.308, 19.308], [2.333, 1.758, 19.423], [0.69, 9.475, 17.63], [7.743, 2.857, 19.063], [4.16, 2.852, 19.038], [7.617, 7.129, 22.803], [4.114, 8.377, 21.225], [0.617, 10.908, 21.411], [1.533, 8.29, 14.492], [2.366, 3.17, 23.187], [7.612, 3.13, 21.227], [2.713, 1.995, 14.865], [9.471, 10.719, 17.848], [5.869, 8.419, 23.18], [7.616, 1.878, 22.811], [4.118, 10.904, 21.424], [2.367, 4.538, 21.711], [9.353, 4.298, 19.544], [6.044, 1.747, 18.918], [3.512, 9.172, 14.547], [7.699, 9.766, 17.761], [5.867, 9.791, 21.708], [9.366, 9.794, 21.697], [5.701, 10.656, 17.601], [2.439, 5.648, 17.538], [6.394, 0.964, 15.809], [4.118, 7.124, 22.808], [2.361, 8.422, 23.178], [9.359, 3.174, 23.189], [7.613, 8.379, 21.218], [0.574, 8.007, 19.091], [2.372, 7.036, 19.238], [9.368, 5.984, 23.231], [4.116, 5.653, 21.418], [5.908, 4.198, 19.606], [9.367, 8.425, 23.168], [4.103, 8.114, 19.216], [4.114, 3.126, 21.228], [2.366, 9.79, 21.703], [4.241, 6.773, 17.626], [9.014, 10.577, 15.373], [7.707, 7.757, 14.447], [5.751, 9.536, 19.454], [7.598, 8.187, 19.095], [9.368, 0.73, 23.228], [5.867, 5.978, 23.231], [7.53, 6.813, 17.567], [2.419, 9.53, 19.634], [9.238, 5.557, 17.802], [2.362, 0.728, 23.232], [5.867, 6.978, 19.475], [7.616, 5.657, 21.415], [0.619, 8.379, 21.214], [5.864, 3.17, 23.182], [9.365, 4.542, 21.712], [7.527, 4.243, 17.556], [0.854, 1.518, 17.33], [9.504, 1.637, 19.381], [6.678, 3.625, 14.712], [4.381, 7.86, 15.896], [4.003, 1.373, 17.574], [0.529, 6.483, 17.631], [9.978, 0.673, 13.491], [7.917, 2.322, 15.413], [9.211, 9.669, 12.313], [5.599, 1.988, 12.056], [7.217, 9.78, 14.786], [-0.011, 3.872, 17.352], [9.43, 9.481, 19.544], [1.244, 10.288, 13.996], [3.258, 0.483, 13.837], [7.822, 1.255, 13.488], [5.902, 5.508, 18.018], [10.242, 7.933, 15.164], [6.899, 5.526, 14.449], [1.103, 2.924, 15.775], [2.455, 7.181, 15.869], [8.798, 5.636, 15.37], [9.946, 2.492, 14.695], [5.953, 9.036, 16.128], [5.44, 6.203, 15.482]]}, "run_times": ["melt and quench of 2 cells with the learned potential PET-MAD, 64 runs (168 atoms): 4,384 to 7,392 s each on 4 vCPUs (AMD EPYC).", "r²SCAN relaxation, 128 runs (168 atoms): 112 to 1,447 s each on 16 vCPUs (AMD EPYC, Intel Xeon).", "HSE06 single point, 4 runs (168 atoms): 461 to 690 s each on 16 vCPUs (AMD EPYC, Intel Xeon)."]}